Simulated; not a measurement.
{"series": "Responses to fields and strains: ZrO2 with 4 X on cation sites and 2 anion vacancies, in a cell of 32 formula units, as a (111) film at +2% strain", "what_changes": "the element X", "about": "These values are gathered from the members' own records, and the series may have further members that aren't given here. A pair of members is compared in the methods that have both. The methods disagree on it if two put it in opposite orders, each by more than any stated margin, and it's otherwise too close to tell if one is within that margin. Signs are counted likewise. A percentage is null where the mean size is within the margin. Agreement between methods doesn't show that they're right.", "quantities": [{"quantity": "the polar phase's static permittivity normal to the film", "methods_and_checks": ["DFT, for one domain at 0 K, from structures that the learned potential PET-MAD proposed. Each functional has its own relaxations. Against measurements, the static permittivity of stress-free cells in r²SCAN+rVV10 had errors of −31 to +145% (8 values) in HfO2 and its alloys and −11 to +27% (6 values) in ZrO2 and its alloys."], "agreement": {"margin": 0.3, "all methods": {"on_each_pair's_order": {"agree": 2, "disagree": 0, "too_close_to_tell": 1}}, "r²SCAN against r²SCAN+rVV10": {"on_each_pair's_order": {"agree": 2, "disagree": 0, "too_close_to_tell": 1}, "mean_difference": -1.53, "mean_absolute_difference_as_percent_of_the_mean_size": 4.7}, "PBEsol against r²SCAN+rVV10": {"on_each_pair's_order": {"agree": 2, "disagree": 0, "too_close_to_tell": 1}, "mean_difference": -1.4, "mean_absolute_difference_as_percent_of_the_mean_size": 7.2}}}, {"quantity": "the polar phase's e33, in C/m²", "methods_and_checks": ["DFT, for one domain at 0 K, from structures that the learned potential PET-MAD proposed. Each functional has its own relaxations. Signs are for an axis along the polarisation, as counted from the fluorite structure. This quantity wasn't checked against measurements in HfO2 or ZrO2."]}, {"quantity": "the polar phase's d33 with its plane clamped, in pm/V", "methods_and_checks": ["DFT, for one domain at 0 K, from structures that the learned potential PET-MAD proposed. Each functional has its own relaxations. Signs are for an axis along the polarisation, as counted from the fluorite structure. This quantity wasn't checked against measurements in HfO2 or ZrO2."]}, {"quantity": "the tetragonal phase's static permittivity normal to the film, with its fourfold axis at about 55° to the film's normal", "methods_and_checks": ["DFT, for one domain at 0 K, from structures that the learned potential PET-MAD proposed. Each functional has its own relaxations. Against measurements, the static permittivity of stress-free cells in r²SCAN+rVV10 had errors of −31 to +145% (8 values) in HfO2 and its alloys and −11 to +27% (6 values) in ZrO2 and its alloys."]}, {"quantity": "the monoclinic phase's static permittivity normal to the film, with its long axis (when stress-free) at about 55° to the film's normal, its twofold axis at about 55° to the film's normal and the normal within its obtuse angle", "methods_and_checks": ["DFT, for one domain at 0 K, from structures that the learned potential PET-MAD proposed. Each functional has its own relaxations. Against measurements, the static permittivity of stress-free cells in r²SCAN+rVV10 had errors of −31 to +145% (8 values) in HfO2 and its alloys and −11 to +27% (6 values) in ZrO2 and its alloys."]}]}